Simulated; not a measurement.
{"formula": "Ba2Cu3O4Cl2", "space_group": "I4/mmm", "property": "sound speeds, the Debye temperature, and rough estimates of the thermal conductivity", "method": {"name": "Christoffel's equation for sound, starting from the crystal as relaxed in optB86b-vdW", "program": "VASP 6.6.1", "run_in": "optB86b-vdW", "by_quantity": ["Debye temperature, longitudinal speed of sound, transverse speed of sound: optB86b-vdW, from the elastic constants"], "in_general": "The elastic constants, from strained cells in the ground state's own method, give the speeds and the Debye temperature. Cahill's model gives the conductivity of a glass, and Slack's formula a rough one for the crystal, with no scattering calculated and the anharmonicity guessed from Poisson's ratio. In our test on 51 measured crystals, with r²SCAN's elastic constants, Slack's was typically off by a factor of 2.6, either way. The ground state's own program gives the stresses. Our own scripts fit the elastic constants to them, and apply the published formulas.", "caveats": ["The ground state's runs didn't search the filling of the open d or f shell, so a state of lower energy, perhaps with a gap, may have been missed."]}, "structure": {"cell": {"a": 5.529, "c": 13.796}, "sites": [["Ba", "4e", 0, 0, 0.36], ["Cu", "2a", 0, 0, 0], ["Cu", "4c", 0, 0.5, 0], ["O", "8h", 0.2449, 0.2449, 0], ["Cl", "4d", 0, 0.5, 0.25]], "relaxed_in": "optB86b-vdW", "starting_structure": "a measured one from the Crystallography Open Database"}, "values": {"longitudinal_sound_speed_of_a_polycrystal_in_km/s": 4.22, "shear_sound_speed_of_a_polycrystal_in_km/s": 2.19, "Debye_mean_of_the_sound_speeds_in_km/s": 2.28, "highest_sound_speed_in_any_direction_in_km/s": 5.94, "lowest_sound_speed_in_any_direction_in_km/s": 1.7, "acoustic_impedance_of_a_polycrystal_in_MRayl": 19.9, "Debye_temperature_from_the_elastic_constants_in_K": 253, "least_lattice_thermal_conductivity_at_300_K_by_Cahill's_model_in_W/(m_K)": 0.63, "lattice_thermal_conductivity_at_300_K_by_Slack's_formula_in_W/(m_K)": null}, "notes_on_the_results": {"notes": ["Sound, from the elastic constants by VASP's optB86b-vdW: in a polycrystal 4.22 km/s lengthwise and 2.19 in shear, from a bulk modulus of 54.0 GPa, a shear modulus of 22.6 GPa and a density of 4.73 g/cm³. Its acoustic impedance is 19.9 MRayl.", "The three waves' speeds in km/s are 5.94, 2.42 and 1.70 along a; 2.77, 1.70 and 1.70 along c. Over all directions they range from 1.70 to 5.94.", "Debye temperature: 253 K, from a mean speed of 2.28 km/s, which is over the single crystal's directions and weights the slowest waves most.", "Cahill's model gives 0.63 W/(m K) at 300 K for the conductivity that its lattice would have as a glass, which is roughly the least that it could have.", "In optB86b-vdW it is a metal, whose electrons carry and scatter heat, so Slack's estimate is left out."]}, "run_times": {"this_calculation": ["The learned potential PET-OMat, finite-difference Hessian to precondition DFT's relaxation, 5 runs (11 atoms): 9 to 11 s each on 4 vCPUs (Intel Xeon), summing to 49 s.", "VASP, optB86b-vdW relaxation in a fixed cell for the elastic constants, 5 runs (11 atoms, 11×11×11 k-mesh, spin-polarised): from 8.2 min (1 step) to 5.7 h (3 steps) on 16 vCPUs, summing to 8.2 h.", "Together these used 131 vCPU-hours."]}}